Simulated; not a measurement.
{"formula": "K3(B12H12)Br", "space_group": "R-3m", "property": "effective masses", "method": {"name": "r²SCAN without spin–orbit coupling or phonons, as the bare bands' conductivity masses, averaged over each edge's carriers at 300 K", "program": "The DFT code and BoltzTraP2 26.3.1", "known_error": "We have no test on bands as narrow as its holes', whose masses depend strongly on the functional, and whose real carriers often hop as small polarons, while in our tests the electrons' masses of 12 semiconductors were 8% off HSE06's."}, "notes": ["A carrier's mass is the harmonic mean over directions.", "The distance to the next band is the least at one k-point, among the states within 0.1 eV of the edge.", "Coordinates of k are in the reciprocal axes of the conventional cell.", "The remaining notes are on the crystal's structure and ground state.", "The gap in r²SCAN is typically 20 to 30% too narrow, by our tests."], "structure": {"cell": {"a": 9.975, "c": 11.077}, "sites": [["K", "9d", 0.5, 0, 0.5], ["B", "18h", 0.0591, 0.9409, 0.379], ["B", "18h", 0.0959, 0.9041, 0.5289], ["H", "18h", 0.1006, 0.8994, 0.293], ["H", "18h", 0.1638, 0.8362, 0.5513], ["Br", "3a", 0, 0, 0]], "relaxed_in": "r²SCAN", "starting_structure": "a calculated one from the Materials Project"}, "values": {"electron_mass_mₑ": 0.45, "electron_masses_by_direction_mₑ": {"in the ab plane": 0.43, "along c": 0.5}, "electron_density_of_states_mass_mₑ": 0.44, "effective_density_of_conduction_states_at_300_K_per_cm3": 7.4e+18, "conduction_bottom_at": "Γ", "distance_to_the_next_conduction_band_eV": 0.71, "hole_mass_mₑ": 3.2, "hole_masses_by_direction_mₑ": {"in the ab plane": 2.8, "along c": 4.8}, "hole_density_of_states_mass_mₑ": 7.5, "effective_density_of_valence_states_at_300_K_per_cm3": 5.1e+20, "valence_top_at": "zone-boundary point k = (0.5, 0, 0.5)", "distance_to_the_next_valence_band_eV": 0.0}, "ground_state": {"method": "r²SCAN", "program": "dft", "energy_above_hull_meV_per_atom": 4, "magnetic_order": "none"}, "run_times": {"this_property": ["r²SCAN single point with band energies, 6 runs (28 atoms, 32 k-points): from 5 s (bands at 25 k-points) to 17 s (bands at 320 k-points) on 16 vCPUs (AMD EPYC), summing to 71 s.", "BoltzTraP2, band interpolation and Boltzmann transport (28 atoms, 5 bands, 453 irreducible k-points): 11 s on 4 vCPUs (Intel Xeon).", "Together these used 20 vCPU-minutes."]}}